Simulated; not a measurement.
{"formula": "ScNi9Sn2", "space_group": "P4/mmm", "property": "magnetic ground state among collinear orders", "method": {"name": "r²SCAN", "program": "dft", "known_error": "On metals of V to Ni other than oxides and halides in our tests, it told rightly whether a magnet has a net moment or is an antiferromagnet in 82 of 96, made strong magnets' net moments 14% too large on average, and gave moments to 13 of 22 that have no magnetic order. Its competing phases and elements may have used any of our builds. Put on one zero, their energies agreed within 0.13 meV per atom in nine of ten, but about one magnetic run in fifty ended in another state."}, "notes": ["The moments are spins alone, and a site's is that within a sphere whose radius is about 0.4 of its atom's shortest bond.", "A label such as Ni1 counts that element's sites, in the structure's order.", "The values with spin–orbit coupling rest on a further run, with no atom moved and the spins started along c. All the others leave it out.", "Moments that are too large can reverse the polarisation's sign, as they do in iron.", "In our tests r²SCAN made most magnetic metals' net moments too large, a few by over half. A weak moment can be several times too large, and even a large one may not be real."], "caution": "Some of these results are doubtful; see the notes after them.", "structure": {"cell": {"a": 3.695, "c": 10.983}, "sites": [["Sc", "1a", 0, 0, 0], ["Ni", "1c", 0.5, 0.5, 0], ["Ni", "2e", 0, 0.5, 0.5], ["Ni", "2h", 0.5, 0.5, 0.3347], ["Ni", "4i", 0, 0.5, 0.1662], ["Sn", "2g", 0, 0, 0.3324]], "relaxed_in": "r²SCAN", "starting_structure": "a calculated one from the Alexandria database"}, "values": {"magnetic_order": "ferromagnetic", "kind_of_order_is_decided_in_this_method": false, "net_moment_μB_per_formula_unit": 0.92, "magnetisation_T": 0.072, "site_moments_μB": {"Sc": -0.06, "Ni1": 0.31, "Ni2": -0.04, "Ni3": 0.06, "Ni4": 0.21}, "spin_polarisation_at_fermi_level_percent": -58, "with_spin_orbit": {"sizes_of_spin_moments_μB": {"Ni": {"from": 0.02, "to": 0.32}}, "net_spin_moment_μB_per_formula_unit": 1.05}, "without_it_on_the_same_k_points": {"sizes_of_spin_moments_μB": {"Ni": {"from": 0.02, "to": 0.33}}, "net_spin_moment_μB_per_formula_unit": 1.06}, "list_of_orders": [{"order": "parallel spins", "energy_meV_per_magnetic_atom": 0}, {"order": "spins opposed in all of the Ni4–Ni4 pairs at 7.33 Å", "energy_meV_per_magnetic_atom": 1.3}, {"order": "no moments", "energy_meV_per_magnetic_atom": 7.0}]}, "ground_state": {"method": "r²SCAN", "program": "dft", "energy_above_hull_meV_per_atom": 28}, "notes_on_the_results": {"notes": ["By their coarse meshes of k-points, the list's energies can be several meV off.", "The polarisation is averaged over about 0.1 eV, and is negative since it favours the minority spin.", "The magnetic order is undecided, since the lowest states are too close to rank with confidence. One of them has opposed spins and no net moment, and the values are for another. DFT often gives a metal weak moments that the real one lacks, so this one's may not be real.", "This is the lowest state found from 14 collinear starts. The list's distances and energies, per magnetic atom, are from rougher runs with fewer k-points, on the structure relaxed from parallel spins. With the full k-points, and relaxed only where that promised a gain, the best other state lies 0.8 meV per magnetic atom higher. The atoms that count as magnetic here are 5/9 of the Ni."]}}